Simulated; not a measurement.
{"step": "Pt(acac)2* + H* → Pt(acac)* + Hacac*", "abbreviations": {"Hacac": "acetylacetone (enol), C5H8O2", "acac": "acetylacetonate, C5H7O2"}, "face": "PtSi(011)", "about": "Part of a network of reactions for the thermal atomic layer deposition of PtSi on itself. The slab was cut from the crystal at rev-vdW-DF2's lattice (a = 5.657, b = 3.626, c = 5.967 Å), and is 8.2 Å thick, with its lowest 50% of atoms held and Si outermost. In rev-vdW-DF2 it had the lowest surface energy of 37 endings of 9 low-index faces that aren't polar, each in its smallest cell, at chemical potentials midway between those of the film's equilibria with its two neighbouring solids. In rev-vdW-DF2's tests of this slab with Cl, CO and an adatom, a finer k-mesh than the energies' moved an energy of adsorption by up to 0.02 eV (1.4%), and more held layers by 0.11 eV (9.7%), where the percentages are of those energies' mean size.", "method": "Plane-wave PAW DFT in our DFT code. rev-vdW-DF2 made the structures and vibrations, from starts that learned potentials proposed, and r²SCAN+rVV10, optB88-vdW and RPBE are single points on those structures. optB88-vdW is close kin to rev-vdW-DF2, so their agreement shows little, and RPBE has no dispersion, so it binds large fragments too weakly. A star marks what is adsorbed. Each fragment is alone in its cell on a clean face, where a film that grows is crowded and rough. Energies are electronic, with no zero-point energy unless they say so. The slab is Pt48Si48, with its lowest 48 atoms held, in a cell of 1.58 nm² by 27.5 Å, with a dipole correction. Its k-mesh is 2×2 shifted for structures and 2×2 shifted for energies, which are extrapolated from a Gaussian smearing of 0.2 eV. Each energy had a search for lower electronic states. rev-vdW-DF2's also tested for a magnet, and the other methods have spin only where it found one. Wavenumbers are with the slab held still, so by the reduced mass the stretch of a bond to one of its atoms is too low, by up to about half where that atom is much the lighter. Reactants and products are each at their lowest found, and apart, from runs that aren't among those timed here. For a metal complex that any cycle doses, a whole silane, H2, O2, O3 and N2O, that is only among the forms in which it lands from the gas. Atoms count as bonded within 1.22 times the sum of their covalent radii plus 0.1 Å, and hollows of different stacking aren't told apart.", "search": "The learned potential PET-MAD began 64 scans, and refined the lowest. Another learned potential climbed from 32 copies of the lowest tops. DFT tried 1 of the lowest paths, and a lower one may exist. Moves between sites and conformers are taken to be faster than the step. One calculator jumped between all these structures, which is the likely cause of any warning on its trajectory's energy.", "known_errors": ["Against 15 barriers of small molecules on Ru, Rh, Ir and NiAl, derived from measurements (three are those of functionals that match molecular beams, one of them RPBE), the mean absolute error was 0.41 eV (46% of the mean size) in rev-vdW-DF2, 0.50 (55%) in r²SCAN+rVV10, 0.35 (39%) in optB88-vdW and 0.16 (18%) in RPBE. On average rev-vdW-DF2 put the 7 from the gas 0.56 eV (77%) too low, the 5 splittings on the surface 0.29 eV (31%) too low and the 3 recombinations 0.28 eV (22%) too high. In rev-vdW-DF2, 29 differences between them of over 0.2 eV (0.87 on average) were 58% off, and 86% had the right sign. So rev-vdW-DF2 missed our pass mark (0.2 eV and 25%, with differences under 50% off and 85% right in sign). RPBE met it. Trends between faces are barely tested. No measured case had a halogen, a precursor or a large ligand, or was on Mo or a silicide.", "In all 26 whole reactions that were checked against tabulated enthalpies (of metal halides, carbonyls and RuO₄), all four methods put the way from the gaseous precursor to the film too far uphill, by a mean 1.6 to 1.9 eV a molecule (47% to 57% of the mean size). Their spread doesn't show this error, and how it's shared among the steps is unknown.", "A random 162 steps were searched again on PET-MAD alone, about three times as hard and from another seed. In rev-vdW-DF2 its top was over 0.1 eV lower (about 14% of a typical barrier) in 24, and that much higher in 11. Only 10 of the lower ones were converged saddles that lead to the products, and those were at most 0.5 eV lower.", "As a test of the program alone, VASP made r²SCAN+rVV10 single points on the same structures for 1099 steps of smaller fragments without spin. Its barriers differed from our DFT code's by a mean 0.004 eV (0.6% of their mean size), and by at most 0.03."], "outcome": "The top is a saddle that was converged on DFT's forces, with a negative curvature along its mode. DFT relaxations from its two sides gave the structures before and after it. Those could stop at 0.05 eV/Å, so either may be a shelf and no true minimum. It's the highest point of a path of several stages, not all of which DFT followed. The reactants are still whole on both sides of this saddle, so it only changes how they're bound. ", "top_above_the_reactants_eV": {"r²SCAN+rVV10": 1.38, "optB88-vdW": 1.33, "RPBE": 1.97}, "reaction_energy_eV": {"rev-vdW-DF2": -2.72, "r²SCAN+rVV10": -2.95, "optB88-vdW": -2.54, "RPBE": -2.01, "range": "0.94 eV, 37% of their mean size (0.41 eV without RPBE)", "signs": "agree"}, "rates": {"about": "By transition-state theory, at kT/h over the highest in free energy of the top and the two sides, with no tunnelling, diffusion or count of equivalent paths. Where two fragments meet, a constant is per site, and is to be multiplied by both coverages. The adsorbate's atoms vibrate harmonically on a rigid slab, with imaginary modes and those under 50 cm⁻¹ raised to that, which understates the entropy of what is loosely bound.", "°C": [200, 300, 400], "forward": {"rev-vdW-DF2_zero_point_change_to_the_top_eV": -0.06, "rev-vdW-DF2_prefactor_over_the_top_at_300_°C_per_s": "2.7e+11", "log10_rate_constant_per_s": {"rev-vdW-DF2": [-1.0, 1.2, 2.7], "r²SCAN+rVV10": [-2.6, -0.2, 1.6], "optB88-vdW": [-2.1, 0.3, 1.9], "RPBE": [-8.9, -5.3, -2.8], "range": [7.9, 6.5, 5.5], "range_without_RPBE": [1.6, 1.4, 1.1]}}, "backward": {"rev-vdW-DF2_zero_point_change_to_the_top_eV": -0.14, "rev-vdW-DF2_prefactor_over_the_top_at_300_°C_per_s": "5.6e+13", "log10_rate_constant_per_s": {"rev-vdW-DF2": [-26.8, -19.7, -14.7], "r²SCAN+rVV10": [-30.9, -23.1, -17.6], "optB88-vdW": [-26.1, -19.1, -14.2], "RPBE": [-27.1, -20.0, -14.9], "range": [4.8, 4.0, 3.4], "range_without_RPBE": [4.8, 4.0, 3.4]}}}, "in_rev-vdW-DF2": {"apart": {"Pt(acac)2*": "Pt to 1 Pt and 1 Si; O to 1 Si", "H*": "H to 1 Si", "Pt(acac)*": "Pt to 2 Pt and 1 Si; O to 1 Si (×2)", "Hacac*": "O to 1 Si; C to 1 Si"}, "along_the_path": {"before": {"eV_against_the_top_on_the_structures_mesh": -0.09, "parting_Pt1–O29_Å": 2.02, "forming_O21–H30_Å": 2.54, "bonded": "Pt to 1 Si; C to 1 Si (×2); H to 1 Pt"}, "top": {"eV_against_the_top_on_the_structures_mesh": 0.0, "parting_Pt1–O29_Å": 2.03, "forming_O21–H30_Å": 2.6, "bonded": "Pt to 1 Si; C to 1 Si (×2); H to 1 Pt"}, "after": {"eV_against_the_top_on_the_structures_mesh": -0.47, "parting_Pt1–O29_Å": 2.04, "forming_O21–H30_Å": 2.97, "bonded": "Pt to 1 Si; C to 1 Si (×2); H to 1 Pt"}}, "at_the_top": {"bonds_to_the_slab_Å": {"Pt1–Si(s)": [2.43], "C8–Si(s)": [2.12], "C22–Si(s)": [2.11], "H30–Pt(s)": [1.6]}, "own_bonds_Å": {"C2–C6": 1.5, "Pt1–O7": 2.12, "C6–O7": 1.26, "C6–C8": 1.46, "C8–C10": 1.46, "C10–C11": 1.5, "Pt1–O15": 2.01, "C10–O15": 1.27, "C16–C20": 1.5, "Pt1–O21": 2.17, "C20–O21": 1.26, "C20–C22": 1.48, "C22–C24": 1.46, "C24–C25": 1.49, "Pt1–O29": 2.03, "C24–O29": 1.27}, "bader_charge_e": -0.44, "bader_charges_e": {"Pt1": 0.65, "C2": -0.0, "C6": 0.82, "O7": -1.04, "C8": -0.4, "C10": 0.77, "C11": 0.01, "O15": -1.03, "C16": -0.0, "C20": 0.82, "O21": -1.04, "C22": -0.41, "C24": 0.8, "C25": -0.0, "O29": -1.04}, "work_function_eV": {"clean": 5.07, "with_it": 3.67}, "d_band_centre_of_the_bonded_atoms_when_clean_eV": -3.28, "largest_move_of_a_slab_atom_Å": 0.16, "wavenumbers_cm-1": "132i 39 51 68 70 87 94 99 106 113 122 123 128 131 147 174 181 207 214 230 256 262 271 282 296 374 384 399 406 430 456 496 510 567 596 607 617 675 688 827 836 907 909 939 945 978 980 982 985 991 992 1000 1001 1142 1151 1208 1214 1324 1330 1336 1338 1355 1362 1391 1392 1398 1400 1401 1407 1409 1414 1464 1475 1501 1511 2019 2897 2905 2908 2920 2962 2964 2967 2976 2990 3000 3043 3046 3053 3055", "structure_Å": "Pt1 0.00 0.00 2.29; C2 0.25 -4.38 2.52; H3 1.35 -4.37 2.57; H4 -0.16 -4.84 3.43; H5 -0.07 -5.00 1.66; C6 -0.27 -2.98 2.38; O7 0.53 -2.03 2.60; C8 -1.67 -2.81 2.00; H9 -2.26 -3.73 2.17; C10 -2.43 -1.62 2.39; C11 -3.90 -1.76 2.62; H12 -4.34 -2.45 1.88; H13 -4.39 -0.79 2.55; H14 -4.07 -2.19 3.62; O15 -1.94 -0.46 2.59; C16 0.06 4.41 2.70; H17 0.40 5.05 1.86; H18 0.52 4.81 3.62; H19 -1.03 4.46 2.79; C20 0.50 2.99 2.50; O21 -0.29 2.08 2.83; C22 1.87 2.78 1.98; H23 2.51 3.64 2.19; C24 2.55 1.52 2.27; C25 4.03 1.55 2.49; H26 4.25 2.07 3.44; H27 4.44 0.53 2.52; H28 4.51 2.12 1.68; O29 1.99 0.39 2.33; H30 -1.00 2.95 0.48; Si(s) -0.52 0.34 -0.06; Si(s) -1.73 -2.90 -0.11; Si(s) 1.89 2.96 -0.13; Pt(s) -0.41 2.76 -0.99"}}, "run_times": ["a search for a fragment's poses with the learned potential PET-MAD (125 atoms): 2,326 s on 16 vCPUs (AMD EPYC).", "a search for a step's saddles with the learned potential PET-MAD, 2 runs (126 atoms): 4,202 to 5,470 s each on 16 vCPUs (AMD EPYC, Intel Xeon).", "rev-vdW-DF2 search for a saddle and its ends in our DFT code, with the learned potential PET-MAD choosing the steps, 3 runs (126 atoms): 640 to 1,479 s each on 16 vCPUs (AMD EPYC, Intel Xeon).", "rev-vdW-DF2 relaxation of a slab in our DFT code (96 atoms): 43 s on 16 vCPUs (AMD EPYC).", "rev-vdW-DF2 single point on a slab in our DFT code, with a search for lower electronic states, 3 runs (96 to 126 atoms): 36 to 480 s each on 16 vCPUs (AMD EPYC, Intel Xeon).", "r²SCAN+rVV10 single point on a slab in our DFT code, with a search for lower electronic states, 2 runs (96 to 126 atoms): 139 to 338 s each on 16 vCPUs (AMD EPYC, Intel Xeon).", "optB88-vdW single point on a slab in our DFT code, with a search for lower electronic states, 2 runs (96 to 126 atoms): 39 to 57 s each on 16 vCPUs (AMD EPYC).", "RPBE single point on a slab in our DFT code, with a search for lower electronic states, 2 runs (96 to 126 atoms): 25 to 81 s each on 16 vCPUs (AMD EPYC, Intel Xeon).", "searches for saddles and their ends with a learned potential, and not DFT (126 atoms): 36 s on one shared H100.", "rev-vdW-DF2 force constants of an adsorbate by finite differences in our DFT code, 5 runs (126 atoms): 1,509 to 2,257 s each on 16 vCPUs (AMD EPYC, Intel Xeon)."]}